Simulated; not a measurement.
{"formula": "AgAl2Te3Br", "space_group": "Cm", "property": "orbital make-up of the electronic states", "method": {"name": "r²SCAN+rVV10, with Löwdin's projections of the states", "program": "our DFT code", "known_error": "In our tests on 61 crystals, our DFT code and VASP agreed within 0.05 eV on a centre and 1 point on a share nine times in ten, but another choice of orbitals often changes a share by 10 to 60% of itself, and typically moves a centre by 0.1 eV, or by 0.3 for an early metal's d and 0.7 for a metal's p."}, "notes": ["Our DFT code projects the states on free atoms' orbitals, made orthogonal by Löwdin's method, and our own script averages over energy, so counts and shares are approximate.", "A shell's centre is the mean energy of the middle 80% of its filled states, over all its element's atoms, and its marks are the means around their 10% and 90% points. Its count includes its share of the bonds, so a formally empty shell has one too.", "Energies are from the valence-band top, and states are counted down to −12 eV, or −17 for Al 3p, Te 5s, Te 5p and Br 4p. A shell may have gaps between its marks, so its centre is a mean and needn't be a level. Weight in a distant band can pull a mark far out, and the centre too.", "The shares of the highest filled and the lowest empty state are means over any states that are degenerate with them. Those within 0.3 eV can differ, since a flatter band nearby can outweigh that state.", "These states are calculated without spin–orbit coupling, which would split Br 4p and Te 5p.", "The remaining notes are on the crystal's structure and ground state.", "r²SCAN+rVV10 puts Cu's and Ag's filled d levels too high, so such a compound's gap is typically 0.6 to 1.1 eV too narrow, and can close."], "caution": "Some of these results are doubtful; see the notes after them.", "structure": {"cell": {"a": 13.928, "b": 4.198, "c": 7.785, "beta": 100.01}, "sites": [["Ag", "2a", 0, 0, 0], ["Al", "2a", 0.2434, 0, 0.7239], ["Al", "2a", 0.4888, 0, 0.4761], ["Te", "2a", 0.4329, 0, 0.779], ["Te", "2a", 0.6824, 0, 0.5236], ["Te", "2a", 0.9216, 0, 0.294], ["Br", "2a", 0.2007, 0, 0.9993]], "relaxed_in": "r²SCAN+rVV10", "starting_structure": "a calculated one, made by putting other elements into a structure from the Materials Project or the Crystallography Open Database and relaxing it with the learned potential PET-OMat"}, "values": {"filled_shells": {"Ag 4d": {"electrons_per_atom": 9.9, "centre_eV": -3.81, "lower_mark_eV": -4.6, "upper_mark_eV": -2.1}, "Al 3p": {"electrons_per_atom": 1.8, "centre_eV": null, "lower_mark_eV": null, "upper_mark_eV": -2.0}, "Te 5s": {"electrons_per_atom": 1.7, "centre_eV": -11.47, "lower_mark_eV": -12.2, "upper_mark_eV": -7.5}, "Te 5p": {"electrons_per_atom": 4.5, "centre_eV": -2.85, "lower_mark_eV": -5.4, "upper_mark_eV": -1.0}, "Br 4p": {"electrons_per_atom": 5.4, "centre_eV": -3.77, "lower_mark_eV": -5.8, "upper_mark_eV": -2.2}}, "shares_within_0.3_eV_of_the_valence_band_top_percent": {"Te 5p": 80, "Ag 4d": 14, "Al 3p": 2, "Br 4p": 1, "the rest": 2}, "shares_within_0.3_eV_of_the_conduction_band_bottom_percent": {"Al 3p": 24, "Te 5p": 19, "Te 5s": 8, "Br 4p": 3, "the rest": 45}, "shares_of_the_highest_filled_state_percent": {"Te 5p": 82, "Ag 4d": 14, "Al 3p": 1, "Br 4p": 1, "the rest": 2}, "shares_of_the_lowest_empty_state_percent": {"Te 5p": 17, "Te 5s": 16, "Al 3p": 8, "Br 4p": 3, "Ag 4d": 1, "the rest": 55}}, "ground_state": {"method": "r²SCAN+rVV10", "program": "our DFT code", "energy_above_hull_meV_per_atom": 43, "magnetic_order": "none"}, "notes_on_the_results": {"notes": ["Part of Al 3p lies far down, among the s bands, which pull its lower mark down to −12.2 eV, and can pull its centre too, which comes out at −5.45 eV, so neither is given as a value.", "The rest of the states lies in shells that aren't named, such as most elements' outer s, or in no orbital, as between the atoms. At the conduction-band bottom it is so large that the named shells are a poor description. Most metals' empty p shells aren't projected on, so their neighbours' counts and shares take in part of that weight."]}, "run_times": {"this_property": ["Our DFT code, r²SCAN+rVV10 single point with density of states (7 atoms, 144 k-points, 1,568-point k-mesh for the density of states): 78 s on 16 vCPUs (Intel Xeon)."]}}